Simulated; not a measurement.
{"formula": "HoNiSn2", "space_group": "Pnma", "property": "orbital make-up of the electronic states", "method": {"name": "r²SCAN, with Löwdin's projections of the states", "program": "our DFT code", "known_error": "In our tests on 61 crystals, our DFT code and VASP agreed within 0.05 eV on a centre and 1 point on a share nine times in ten, but another choice of orbitals often changes a share by 10 to 60% of itself, and typically moves a centre by 0.1 eV, or by 0.3 for an early metal's d and 0.7 for a metal's p."}, "notes": ["Our DFT code projects the states on free atoms' orbitals, made orthogonal by Löwdin's method, and our own script averages over energy, so counts and shares are approximate.", "A shell's centre is the mean energy of the middle 80% of its filled states, over all its element's atoms, and its marks are the means around their 10% and 90% points. Its count includes its share of the bonds, so a formally empty shell has one too.", "Energies are from the Fermi level, and states are counted down to −12 eV, or −17 for Ho 5d, Sn 5s and Sn 5p. A shell may have gaps between its marks, so its centre is a mean and needn't be a level. Weight in a distant band can pull a mark far out, and the centre too.", "Densities of states are of both spins, and are converged to about 5%, except beside narrow peaks and in dips. Those at the Fermi level are averaged over about 0.1 eV, so beside a steep edge they take in its tail.", "The rest of the states lies in shells that aren't named, such as most elements' outer s, or in no orbital, as between the atoms. Most metals' empty p shells aren't projected on, so their neighbours' counts and shares take in part of that weight.", "The d shell of Ho is wide enough to take in part of the neighbours' states, so its weight in the filled states and at the Fermi level can be too high.", "These states are calculated without spin–orbit coupling, which would split Sn 5p.", "The remaining notes are on the crystal's structure and ground state.", "Ho is calculated as trivalent, with its 4f electrons held in the core, so their moment and levels are left out. Its PAW file is pslibrary's, regenerated with an added f projector that was set by agreement with VASP.", "The ground state's values with spin–orbit coupling are our DFT code's without it, plus the changes that VASP finds in r²SCAN, since our DFT code can't add it with our PAW files that hold 4f electrons in the core."], "caution": "The crystal's structure or ground state is in some doubt; see the notes after the results.", "values": {"filled_shells": {"Ho 5d": {"electrons_per_atom": 2.3, "centre_eV": -2.5, "lower_mark_eV": -7.3, "upper_mark_eV": -0.4}, "Ni 3d": {"electrons_per_atom": 8.9, "centre_eV": -2.0, "lower_mark_eV": -3.1, "upper_mark_eV": -1.0}, "Sn 5s": {"electrons_per_atom": 1.4, "centre_eV": -7.61, "lower_mark_eV": -9.9, "upper_mark_eV": -3.3}, "Sn 5p": {"electrons_per_atom": 2.8, "centre_eV": -2.97, "lower_mark_eV": -6.6, "upper_mark_eV": -0.8}}, "states_at_the_fermi_level_per_eV_per_atom": 0.32, "mean_states_per_eV_per_atom_in_ranges_from_the_fermi_level": {"−1.5 to 0 eV": 0.71, "−0.3 to 0 eV": 0.4, "0 to 0.3 eV": 0.31, "0 to 1.5 eV": 0.38}, "shares_at_the_fermi_level_percent": {"Sn 5p": 34, "Ho 5d": 31, "Ni 3d": 24, "Sn 5s": 5, "the rest": 5}, "states_at_the_fermi_level_per_eV_per_atom_of_its_element": {"Ho 5d": 0.39, "Ni 3d": 0.31, "Sn 5s": 0.032, "Sn 5p": 0.22}}, "structure": {"cell": {"a": 15.986, "b": 4.396, "c": 14.56}, "sites": [["Ho", "4c", 0.1255, 0.25, 0.2284], ["Ho", "4c", 0.151, 0.25, 0.9726], ["Ho", "4c", 0.3545, 0.25, 0.106], ["Ni", "4c", 0.1947, 0.25, 0.7471], ["Ni", "4c", 0.2002, 0.25, 0.4555], ["Ni", "4c", 0.448, 0.25, 0.6051], ["Sn", "4c", 0.0332, 0.25, 0.7416], ["Sn", "4c", 0.0437, 0.25, 0.4505], ["Sn", "4c", 0.2854, 0.25, 0.6056], ["Sn", "4c", 0.3144, 0.25, 0.3248], ["Sn", "4c", 0.3253, 0.25, 0.871], ["Sn", "4c", 0.4794, 0.25, 0.4224]], "relaxed_in": "r²SCAN", "starting_structure": "a calculated one from the Materials Project"}, "ground_state": {"method": "r²SCAN", "program": "our DFT code", "energy_above_hull_meV_per_atom": 0, "magnetic_order_without_4f_moments": "none"}, "notes_on_the_results": {"notes": ["Within 1.5 eV of the Fermi level the density of states, per eV and atom and averaged over about 0.1 eV, is highest (1.16) at the lower end of that range. Within 1.5 eV of the Fermi level it is lowest (0.30) at +0.05 eV.", "The remaining notes are on the crystal's structure and ground state.", "Learned potentials relaxed some other structures of this formula and put them higher, and DFT didn't calculate them, so one may still be lower."]}, "run_times": {"this_property": ["Our DFT code, r²SCAN single point with density of states (48 atoms, 72 k-points, 375-point k-mesh for the density of states): 48 min on 16 vCPUs (Intel Xeon)."]}}